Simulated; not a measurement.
{"formula": "Mg3(PO4)2", "space_group": "P2_1/c", "property": "Seebeck coefficient against doping and temperature", "of": {"carriers": "electrons"}, "method": {"name": "Boltzmann equation at a constant relaxation time, on r²SCAN's bands with spin–orbit coupling", "program": "The DFT code and BoltzTraP2 26.3.1", "known_error": "In our only tests with gaps over 1 eV in r²SCAN, on three oxides and TiCoSb, whose gaps reach 2.2 eV, it fell short of all 14 measured coefficients, typically by a third. Our checks add no k-points between the lines that a note describes, so a value can occasionally be off by several times what they show, above all where many bands cross near an edge, as in a supercell."}, "notes": ["Each mass is that of one parabolic band with as many electrons and the same conductivity or Seebeck coefficient.", "The values without an axis are for grains of all orientations side by side. In so low a symmetry the axes are the conductivity's principal ones, which are found anew at each doping and temperature.", "While one sign of carrier conducts, the coefficient depends on how the relaxation time changes with energy, and not on its length. The second set of values has scattering in proportion to the density of states, which in doped crystals missed measurements by more, nearly always falling short, and sometimes had the wrong sign.", "The highest power factor is sought among the dopings of 10¹⁷ to 10²¹ per cm³ that give the coefficient the carriers' own sign, and leave the Fermi level within 0.5 eV of the gap.", "Doping only moves the Fermi level in the static crystal's bands, which is crude at 10²¹ per cm³. Phonon drag and polarons are left out, and whether the crystal can be so doped or so heated isn't calculated.", "The remaining notes are on the crystal's structure and ground state.", "The gap in r²SCAN is typically 20 to 30% too narrow, by our tests."], "caution": "Some of these results are doubtful; see the notes after them.", "structure": {"cell": {"a": 5.899, "b": 4.735, "c": 10.198, "beta": 90.6}, "sites": [["Mg", "2a", 0, 0, 0], ["Mg", "4e", 0.2614, 0.0121, 0.7228], ["P", "4e", 0.2444, 0.5756, 0.903], ["O", "4e", 0.033, 0.7306, 0.8384], ["O", "4e", 0.2249, 0.2454, 0.3957], ["O", "4e", 0.2437, 0.6876, 0.0445], ["O", "4e", 0.442, 0.6911, 0.8231]], "relaxed_in": "r²SCAN", "starting_structure": "a calculated one from the Materials Project"}, "values": {"net_doping_per_cm3": [1e+18, 1e+19, 1e+20, 1e+21], "seebeck_coefficient_microvolt_per_K": {"300 K": [-397, -207, -65, null], "600 K": [-487, -292, -119, null], "900 K": [-540, -344, -161, null]}, "seebeck_coefficient_with_scattering_by_density_of_states_microvolt_per_K": {"300 K": [-352, -167, -42, null], "600 K": [-440, -247, -84, null], "900 K": [-492, -296, -119, null]}, "seebeck_coefficient_by_axis_microvolt_per_K": {"best conducting": {"300 K": [-397, -207, -65, null], "600 K": [-487, -292, -119, null], "900 K": [-540, -344, -160, null]}, "second": {"300 K": [-397, -207, -65, null], "600 K": [-487, -291, -119, null], "900 K": [-540, -343, -160, null]}, "third": {"300 K": [-397, -207, -64, null], "600 K": [-487, -292, -119, null], "900 K": [-540, -344, -161, null]}}, "conductivity_over_relaxation_time_1e18_per_ohm_m_s": {"300 K": [0.059, 0.59, 5.7, null], "600 K": [0.058, 0.57, 5.6, null], "900 K": [0.056, 0.56, 5.5, null]}, "conductivity_over_relaxation_time_by_axis_1e18_per_ohm_m_s": {"best conducting": {"300 K": [0.06, 0.59, 5.7, null], "600 K": [0.058, 0.58, 5.7, null], "900 K": [0.057, 0.57, 5.6, null]}, "second": {"300 K": [0.059, 0.59, 5.7, null], "600 K": [0.058, 0.58, 5.7, null], "900 K": [0.057, 0.57, 5.6, null]}, "third": {"300 K": [0.058, 0.57, 5.6, null], "600 K": [0.056, 0.56, 5.5, null], "900 K": [0.055, 0.55, 5.4, null]}}, "fermi_level_above_the_conduction_band_bottom_eV": {"300 K": [-0.05, 0.02, 0.16, null], "600 K": [-0.16, -0.04, 0.15, null], "900 K": [-0.29, -0.11, 0.12, null]}, "conductivity_mass_in_electron_masses": {"300 K": [0.48, 0.48, 0.5, null], "600 K": [0.49, 0.49, 0.5, null], "900 K": [0.5, 0.5, 0.51, null]}, "seebeck_mass_in_electron_masses": {"300 K": [0.47, 0.47, 0.48, null], "600 K": [0.48, 0.48, 0.48, null], "900 K": [0.48, 0.48, 0.48, null]}, "highest_power_factor_over_relaxation_time_1e10_W_per_m_K2_s": {"300 K": 2.9, "600 K": 8.0, "900 K": 15}, "doping_at_that_power_factor_per_cm3": {"300 K": 3e+19, "600 K": 8e+19, "900 K": 2e+20}, "seebeck_coefficient_at_that_power_factor_microvolt_per_K": {"300 K": -130, "600 K": -131, "900 K": -132}, "gap_of_these_bands_eV": 6.17}, "ground_state": {"method": "r²SCAN", "program": "dft", "energy_above_hull_meV_per_atom": 0, "magnetic_order": "none"}, "notes_on_the_results": {"notes": ["The bands have a gap of 6.17 eV, against a gap of 6.17 eV without spin–orbit coupling.", "Within 0.3 eV of their bottom, the conduction bands have minima at Γ (one valley).", "The sums count the calculated bands' states within 1.2 eV of the band edges, with BoltzTraP2's limit on the Fermi function's argument (fd._FD_XMAX) set to 60. For the second set, our script finds the mean squared velocity at each energy in bins of 0.005 meV, on up to eight randomly shifted k-meshes.", "BoltzTraP2 interpolated the bands from 834 k-points that symmetry leaves distinct, and misses further points near the edges by about 1 meV. The crystal's lattice planes lie up to 10.2 Å apart, so each k-point near a band edge was put on a line of 16 across the zone, at right angles to those planes. As a check, the sums were repeated with lines of half as many, and with a Fourier series that is smoother from one line to the next, each time with other random shifts. That changes the given tables of Seebeck coefficients and conductivities by 2% or less, with a coefficient's size taken as at least 86 μV/K and at most 500.", "A null Seebeck coefficient at one doping is where the Fermi level would lie over 0.5 eV beyond the gap, which wasn't calculated."]}, "run_times": {"this_property": ["r²SCAN+SOC single point with band energies, 3 runs (26 atoms, 36 k-points): from 26 s (bands at 42 k-points) to 51 s (bands at 106 k-points) on 16 vCPUs (AMD EPYC), summing to 1.8 min.", "r²SCAN+SOC single point with band energies, 3 runs (26 atoms, 36 k-points, bands at 226 k-points): 9.4 to 18 min each on 16 vCPUs (Intel Xeon), summing to 38 min.", "BoltzTraP2, band interpolation and Boltzmann transport, 3 runs (26 atoms, 15 bands): from 39 s (424 irreducible k-points) to 52 s (834 irreducible k-points) on 4 vCPUs (AMD EPYC), summing to 2.3 min.", "BoltzTraP2, band interpolation and search for valleys (26 atoms, 15 bands, 162 irreducible k-points): 3 s on 4 vCPUs (AMD EPYC).", "Together these used 11 vCPU-hours."]}}